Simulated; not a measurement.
{"series": "on α-cristobalite SiO₂(101) with 4.9 single silanols per nm²: first CoCp₂ binds at O–H and loses Cp as CpH; and in this step H₂O replaces the grafted group's Cp with OH, releasing CpH, with or without a helper, whose own adsorption counts in energies from the gas", "what_changes": "the helping molecule", "about": "These values are gathered from the members' own records, and the series may have further members that aren't given here. A pair of members is compared in the methods that have both. The methods disagree on it if two put it in opposite orders, each by more than any stated margin, and it's otherwise too close to tell if one is within that margin. Signs are counted likewise. A percentage is null where the mean size is within the margin. Agreement between methods doesn't show that they're right.", "quantities": [{"quantity": "the barrier from the lowest earlier minimum on the surface to the saddle, in eV", "methods_and_checks": ["Plane-wave PAW DFT on slabs in the DFT code, with no zero-point terms. A learned potential proposed the structures, r²SCAN+rVV10 converged them, and any other method is a single point on those. This sort of step missed our check against measurements. Against 4 measured apparent activation energies, of silanes with silica's OH and of water with Al–CH₃, with zero-point terms added, r²SCAN+rVV10 was off by 0.27 eV on average (31% of their mean size), and too low in 2. On the same structures the error was 0.26 eV (30%) in HSE06-D3(BJ), 0.28 eV (33%) in rev-vdW-DF2, 0.48 eV (56%) in RPBE. Of 5 differences over 0.3 eV between those cases, r²SCAN+rVV10 had the right sign in 3, and was off by 0.45 eV (55%) on average. One reference was measured in supercritical CO₂, and one is our slope through two measured rates. No barrier of a metal precursor, or on a nitride, was checked. As a rough test of energies, one molecule's ligand exchanges in r²SCAN+rVV10 released this share of a whole cycle's measured heat, which includes the film's condensation: 72% for Al₂O₃. RPBE has no dispersion term, so can put a state that dispersion binds, as it does a large adsorbed molecule, far too high. The methods' agreement is therefore also counted without it."], "members": [{"member": "none", "note": "Its own record lists a doubt. Its path was built on a form of the surface that lies above the prepared one, by 0.20 eV in r²SCAN+rVV10.", "r²SCAN+rVV10": 1.16, "HSE06-D3(BJ)": 0.86, "rev-vdW-DF2": 1.69, "RPBE": 1.34, "ωB97M-V": 1.11}, {"member": "one H₂O from the gas, which passes the proton on", "note": "Its own record lists a doubt. Its path was built on a form of the surface that lies above the prepared one, by 0.20 eV in r²SCAN+rVV10.", "r²SCAN+rVV10": 1.28, "HSE06-D3(BJ)": 1.98, "rev-vdW-DF2": 0.76, "RPBE": 1.2, "ωB97M-V": 2.03}], "agreement": {"margin": 0.03, "all methods but RPBE": {"on_each_member's_sign": {"agree": 2, "disagree": 0}, "on_each_pair's_order": {"agree": 0, "disagree": 1}}, "all methods": {"on_each_member's_sign": {"agree": 2, "disagree": 0}, "on_each_pair's_order": {"agree": 0, "disagree": 1}}, "HSE06-D3(BJ) against r²SCAN+rVV10": {"on_each_member's_sign": {"agree": 2, "disagree": 0}, "on_each_pair's_order": {"agree": 1, "disagree": 0}, "mean_difference": 0.2, "mean_absolute_difference_as_percent_of_the_mean_size": 41.0, "mean_absolute_difference_in_changes_between_members_as_percent_of_their_mean_size": 833.3}, "rev-vdW-DF2 against r²SCAN+rVV10": {"on_each_member's_sign": {"agree": 2, "disagree": 0}, "on_each_pair's_order": {"agree": 0, "disagree": 1}, "mean_difference": 0.005, "mean_absolute_difference_as_percent_of_the_mean_size": 43.0, "mean_absolute_difference_in_changes_between_members_as_percent_of_their_mean_size": 875.0}, "ωB97M-V against r²SCAN+rVV10": {"on_each_member's_sign": {"agree": 2, "disagree": 0}, "on_each_pair's_order": {"agree": 1, "disagree": 0}, "mean_difference": 0.35, "mean_absolute_difference_as_percent_of_the_mean_size": 32.8, "mean_absolute_difference_in_changes_between_members_as_percent_of_their_mean_size": 666.7}, "RPBE against r²SCAN+rVV10": {"on_each_member's_sign": {"agree": 2, "disagree": 0}, "on_each_pair's_order": {"agree": 0, "disagree": 1}, "mean_difference": 0.05, "mean_absolute_difference_as_percent_of_the_mean_size": 10.7, "mean_absolute_difference_in_changes_between_members_as_percent_of_their_mean_size": 216.7}}}, {"quantity": "the largest rise on the whole way from the reactants to the products, any desorption included, in eV", "methods_and_checks": ["Plane-wave PAW DFT on slabs in the DFT code, with no zero-point terms. A learned potential proposed the structures, r²SCAN+rVV10 converged them, and any other method is a single point on those. This sort of step missed our check against measurements. Against 4 measured apparent activation energies, of silanes with silica's OH and of water with Al–CH₃, with zero-point terms added, r²SCAN+rVV10 was off by 0.27 eV on average (31% of their mean size), and too low in 2. On the same structures the error was 0.26 eV (30%) in HSE06-D3(BJ), 0.28 eV (33%) in rev-vdW-DF2, 0.48 eV (56%) in RPBE. Of 5 differences over 0.3 eV between those cases, r²SCAN+rVV10 had the right sign in 3, and was off by 0.45 eV (55%) on average. One reference was measured in supercritical CO₂, and one is our slope through two measured rates. No barrier of a metal precursor, or on a nitride, was checked. As a rough test of energies, one molecule's ligand exchanges in r²SCAN+rVV10 released this share of a whole cycle's measured heat, which includes the film's condensation: 72% for Al₂O₃. RPBE has no dispersion term, so can put a state that dispersion binds, as it does a large adsorbed molecule, far too high. The methods' agreement is therefore also counted without it."], "members": [{"member": "none", "note": "Its own record lists a doubt. Its path was built on a form of the surface that lies above the prepared one, by 0.20 eV in r²SCAN+rVV10.", "r²SCAN+rVV10": 1.82, "HSE06-D3(BJ)": 1.39, "rev-vdW-DF2": 2.12, "RPBE": 1.34, "ωB97M-V": 1.49}, {"member": "one H₂O from the gas, which passes the proton on", "note": "Its own record lists a doubt. Its path was built on a form of the surface that lies above the prepared one, by 0.20 eV in r²SCAN+rVV10.", "r²SCAN+rVV10": 2.13, "HSE06-D3(BJ)": 2.06, "rev-vdW-DF2": 2.03, "RPBE": 1.2, "ωB97M-V": 2.03}], "agreement": {"margin": 0.03, "all methods but RPBE": {"on_each_member's_sign": {"agree": 2, "disagree": 0}, "on_each_pair's_order": {"agree": 0, "disagree": 1}}, "all methods": {"on_each_member's_sign": {"agree": 2, "disagree": 0}, "on_each_pair's_order": {"agree": 0, "disagree": 1}}, "HSE06-D3(BJ) against r²SCAN+rVV10": {"on_each_member's_sign": {"agree": 2, "disagree": 0}, "on_each_pair's_order": {"agree": 1, "disagree": 0}, "mean_difference": -0.25, "mean_absolute_difference_as_percent_of_the_mean_size": 12.7, "mean_absolute_difference_in_changes_between_members_as_percent_of_their_mean_size": 116.1}, "rev-vdW-DF2 against r²SCAN+rVV10": {"on_each_member's_sign": {"agree": 2, "disagree": 0}, "on_each_pair's_order": {"agree": 0, "disagree": 1}, "mean_difference": 0.1, "mean_absolute_difference_as_percent_of_the_mean_size": 10.1, "mean_absolute_difference_in_changes_between_members_as_percent_of_their_mean_size": 129.0}, "ωB97M-V against r²SCAN+rVV10": {"on_each_member's_sign": {"agree": 2, "disagree": 0}, "on_each_pair's_order": {"agree": 1, "disagree": 0}, "mean_difference": -0.215, "mean_absolute_difference_as_percent_of_the_mean_size": 10.9, "mean_absolute_difference_in_changes_between_members_as_percent_of_their_mean_size": 74.2}, "RPBE against r²SCAN+rVV10": {"on_each_member's_sign": {"agree": 2, "disagree": 0}, "on_each_pair's_order": {"agree": 0, "disagree": 1}, "mean_difference": -0.705, "mean_absolute_difference_as_percent_of_the_mean_size": 35.7, "mean_absolute_difference_in_changes_between_members_as_percent_of_their_mean_size": 145.2}}}, {"quantity": "the saddle's energy from the gas, in eV", "methods_and_checks": ["Plane-wave PAW DFT on slabs in the DFT code, with no zero-point terms. A learned potential proposed the structures, r²SCAN+rVV10 converged them, and any other method is a single point on those. This sort of step missed our check against measurements. Against 4 measured apparent activation energies, of silanes with silica's OH and of water with Al–CH₃, with zero-point terms added, r²SCAN+rVV10 was off by 0.27 eV on average (31% of their mean size), and too low in 2. On the same structures the error was 0.26 eV (30%) in HSE06-D3(BJ), 0.28 eV (33%) in rev-vdW-DF2, 0.48 eV (56%) in RPBE. Of 5 differences over 0.3 eV between those cases, r²SCAN+rVV10 had the right sign in 3, and was off by 0.45 eV (55%) on average. One reference was measured in supercritical CO₂, and one is our slope through two measured rates. No barrier of a metal precursor, or on a nitride, was checked. As a rough test of energies, one molecule's ligand exchanges in r²SCAN+rVV10 released this share of a whole cycle's measured heat, which includes the film's condensation: 72% for Al₂O₃. RPBE has no dispersion term, so can put a state that dispersion binds, as it does a large adsorbed molecule, far too high. The methods' agreement is therefore also counted without it."], "members": [{"member": "none", "note": "Its own record lists a doubt. Its path was built on a form of the surface that lies above the prepared one, by 0.20 eV in r²SCAN+rVV10.", "r²SCAN+rVV10": 0.28, "HSE06-D3(BJ)": 0.36, "rev-vdW-DF2": 0.39, "RPBE": 0.73, "ωB97M-V": 0.54}, {"member": "one H₂O from the gas, which passes the proton on", "note": "Its own record lists a doubt. Its path was built on a form of the surface that lies above the prepared one, by 0.20 eV in r²SCAN+rVV10.", "r²SCAN+rVV10": -0.3, "HSE06-D3(BJ)": 0.45, "rev-vdW-DF2": -0.73, "RPBE": 0.4, "ωB97M-V": 0.56}], "agreement": {"margin": 0.03, "all methods but RPBE": {"on_each_member's_sign": {"agree": 1, "disagree": 1}, "on_each_pair's_order": {"agree": 0, "disagree": 1}}, "all methods": {"on_each_member's_sign": {"agree": 1, "disagree": 1}, "on_each_pair's_order": {"agree": 0, "disagree": 1}}, "HSE06-D3(BJ) against r²SCAN+rVV10": {"on_each_member's_sign": {"agree": 1, "disagree": 1}, "on_each_pair's_order": {"agree": 0, "disagree": 1}, "mean_difference": 0.415, "mean_absolute_difference_as_percent_of_the_mean_size": 143.1, "mean_absolute_difference_in_changes_between_members_as_percent_of_their_mean_size": 115.5}, "rev-vdW-DF2 against r²SCAN+rVV10": {"on_each_member's_sign": {"agree": 2, "disagree": 0}, "on_each_pair's_order": {"agree": 1, "disagree": 0}, "mean_difference": -0.16, "mean_absolute_difference_as_percent_of_the_mean_size": 93.1, "mean_absolute_difference_in_changes_between_members_as_percent_of_their_mean_size": 93.1}, "ωB97M-V against r²SCAN+rVV10": {"on_each_member's_sign": {"agree": 1, "disagree": 1}, "on_each_pair's_order": {"agree": 0, "disagree": 0, "too_close_to_tell": 1}, "mean_difference": 0.56, "mean_absolute_difference_as_percent_of_the_mean_size": 193.1, "mean_absolute_difference_in_changes_between_members_as_percent_of_their_mean_size": 103.4}, "RPBE against r²SCAN+rVV10": {"on_each_member's_sign": {"agree": 1, "disagree": 1}, "on_each_pair's_order": {"agree": 1, "disagree": 0}, "mean_difference": 0.575, "mean_absolute_difference_as_percent_of_the_mean_size": 198.3, "mean_absolute_difference_in_changes_between_members_as_percent_of_their_mean_size": 43.1}}}, {"quantity": "the adsorption energy, in eV", "methods_and_checks": ["Plane-wave PAW DFT on slabs in the DFT code, with no zero-point terms. A learned potential proposed the structures, r²SCAN+rVV10 converged them, and any other method is a single point on those. This sort of step missed our check against measurements. Against 4 measured apparent activation energies, of silanes with silica's OH and of water with Al–CH₃, with zero-point terms added, r²SCAN+rVV10 was off by 0.27 eV on average (31% of their mean size), and too low in 2. On the same structures the error was 0.26 eV (30%) in HSE06-D3(BJ), 0.28 eV (33%) in rev-vdW-DF2, 0.48 eV (56%) in RPBE. Of 5 differences over 0.3 eV between those cases, r²SCAN+rVV10 had the right sign in 3, and was off by 0.45 eV (55%) on average. One reference was measured in supercritical CO₂, and one is our slope through two measured rates. No barrier of a metal precursor, or on a nitride, was checked. As a rough test of energies, one molecule's ligand exchanges in r²SCAN+rVV10 released this share of a whole cycle's measured heat, which includes the film's condensation: 72% for Al₂O₃. RPBE has no dispersion term, so can put a state that dispersion binds, as it does a large adsorbed molecule, far too high. The methods' agreement is therefore also counted without it."], "members": [{"member": "none", "note": "Its own record lists a doubt. Its path was built on a form of the surface that lies above the prepared one, by 0.20 eV in r²SCAN+rVV10.", "r²SCAN+rVV10": -0.89, "HSE06-D3(BJ)": -0.5, "rev-vdW-DF2": -1.3, "RPBE": -0.6, "ωB97M-V": -0.57}, {"member": "one H₂O from the gas, which passes the proton on", "note": "Its own record lists a doubt. Its path was built on a form of the surface that lies above the prepared one, by 0.20 eV in r²SCAN+rVV10.", "r²SCAN+rVV10": -1.58, "HSE06-D3(BJ)": -1.54, "rev-vdW-DF2": -1.49, "RPBE": -0.8, "ωB97M-V": -1.47}], "agreement": {"margin": 0.03, "all methods but RPBE": {"on_each_member's_sign": {"agree": 2, "disagree": 0}, "on_each_pair's_order": {"agree": 1, "disagree": 0}}, "all methods": {"on_each_member's_sign": {"agree": 2, "disagree": 0}, "on_each_pair's_order": {"agree": 1, "disagree": 0}}, "HSE06-D3(BJ) against r²SCAN+rVV10": {"on_each_member's_sign": {"agree": 2, "disagree": 0}, "on_each_pair's_order": {"agree": 1, "disagree": 0}, "mean_difference": 0.215, "mean_absolute_difference_as_percent_of_the_mean_size": 17.4, "mean_absolute_difference_in_changes_between_members_as_percent_of_their_mean_size": 50.7}, "rev-vdW-DF2 against r²SCAN+rVV10": {"on_each_member's_sign": {"agree": 2, "disagree": 0}, "on_each_pair's_order": {"agree": 1, "disagree": 0}, "mean_difference": -0.16, "mean_absolute_difference_as_percent_of_the_mean_size": 20.2, "mean_absolute_difference_in_changes_between_members_as_percent_of_their_mean_size": 72.5}, "ωB97M-V against r²SCAN+rVV10": {"on_each_member's_sign": {"agree": 2, "disagree": 0}, "on_each_pair's_order": {"agree": 1, "disagree": 0}, "mean_difference": 0.215, "mean_absolute_difference_as_percent_of_the_mean_size": 17.4, "mean_absolute_difference_in_changes_between_members_as_percent_of_their_mean_size": 30.4}, "RPBE against r²SCAN+rVV10": {"on_each_member's_sign": {"agree": 2, "disagree": 0}, "on_each_pair's_order": {"agree": 1, "disagree": 0}, "mean_difference": 0.535, "mean_absolute_difference_as_percent_of_the_mean_size": 43.3, "mean_absolute_difference_in_changes_between_members_as_percent_of_their_mean_size": 71.0}}}, {"quantity": "the reaction energy, in eV", "methods_and_checks": ["Plane-wave PAW DFT on slabs in the DFT code, with no zero-point terms. A learned potential proposed the structures, r²SCAN+rVV10 converged them, and any other method is a single point on those. This sort of step missed our check against measurements. Against 4 measured apparent activation energies, of silanes with silica's OH and of water with Al–CH₃, with zero-point terms added, r²SCAN+rVV10 was off by 0.27 eV on average (31% of their mean size), and too low in 2. On the same structures the error was 0.26 eV (30%) in HSE06-D3(BJ), 0.28 eV (33%) in rev-vdW-DF2, 0.48 eV (56%) in RPBE. Of 5 differences over 0.3 eV between those cases, r²SCAN+rVV10 had the right sign in 3, and was off by 0.45 eV (55%) on average. One reference was measured in supercritical CO₂, and one is our slope through two measured rates. No barrier of a metal precursor, or on a nitride, was checked. As a rough test of energies, one molecule's ligand exchanges in r²SCAN+rVV10 released this share of a whole cycle's measured heat, which includes the film's condensation: 72% for Al₂O₃. RPBE has no dispersion term, so can put a state that dispersion binds, as it does a large adsorbed molecule, far too high. The methods' agreement is therefore also counted without it."], "members": [{"member": "none", "note": "Its own record lists a doubt. Its path was built on a form of the surface that lies above the prepared one, by 0.20 eV in r²SCAN+rVV10.", "r²SCAN+rVV10": 0.59, "HSE06-D3(BJ)": 0.54, "rev-vdW-DF2": 0.61, "RPBE": 0.45, "ωB97M-V": 0.58}, {"member": "one H₂O from the gas, which passes the proton on", "note": "Its own record lists a doubt. Its path was built on a form of the surface that lies above the prepared one, by 0.20 eV in r²SCAN+rVV10.", "r²SCAN+rVV10": 0.55, "HSE06-D3(BJ)": 0.52, "rev-vdW-DF2": 0.54, "RPBE": 0.4, "ωB97M-V": 0.55}], "agreement": {"margin": 0.03, "all methods but RPBE": {"on_each_member's_sign": {"agree": 2, "disagree": 0}, "on_each_pair's_order": {"agree": 0, "disagree": 0, "too_close_to_tell": 1}}, "all methods": {"on_each_member's_sign": {"agree": 2, "disagree": 0}, "on_each_pair's_order": {"agree": 0, "disagree": 0, "too_close_to_tell": 1}}, "HSE06-D3(BJ) against r²SCAN+rVV10": {"on_each_member's_sign": {"agree": 2, "disagree": 0}, "on_each_pair's_order": {"agree": 0, "disagree": 0, "too_close_to_tell": 1}, "mean_difference": -0.04, "mean_absolute_difference_as_percent_of_the_mean_size": 7.0, "mean_absolute_difference_in_changes_between_members_as_percent_of_their_mean_size": 50.0}, "rev-vdW-DF2 against r²SCAN+rVV10": {"on_each_member's_sign": {"agree": 2, "disagree": 0}, "on_each_pair's_order": {"agree": 1, "disagree": 0}, "mean_difference": 0.005, "mean_absolute_difference_as_percent_of_the_mean_size": 2.6, "mean_absolute_difference_in_changes_between_members_as_percent_of_their_mean_size": 75.0}, "ωB97M-V against r²SCAN+rVV10": {"on_each_member's_sign": {"agree": 2, "disagree": 0}, "on_each_pair's_order": {"agree": 0, "disagree": 0, "too_close_to_tell": 1}, "mean_difference": -0.005, "mean_absolute_difference_as_percent_of_the_mean_size": 0.9, "mean_absolute_difference_in_changes_between_members_as_percent_of_their_mean_size": 25.0}, "RPBE against r²SCAN+rVV10": {"on_each_member's_sign": {"agree": 2, "disagree": 0}, "on_each_pair's_order": {"agree": 1, "disagree": 0}, "mean_difference": -0.145, "mean_absolute_difference_as_percent_of_the_mean_size": 25.4, "mean_absolute_difference_in_changes_between_members_as_percent_of_their_mean_size": 25.0}}}]}